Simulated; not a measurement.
{"formula": "ErOsB2", "space_group": "Pnma", "property": "electric field gradients and quadrupole couplings", "method": {"name": "r²SCAN", "program": "our DFT code", "known_error": "These runs use's own PAW data, which differ from the ground state's."}, "notes": ["The gradients are for atoms at rest. Vzz is the tensor's principal value of largest size. A coupling is the size of eQVzz/h, for the isotope's tabulated quadrupole moment Q (Stone, IAEA, INDC(NDS)-0833, 2021).", "Spin–orbit coupling is left out, which can move the gradients at and beside Os. In our tests it moved some heavy elements' by next to nothing, and Bi's in Bi₂Se₃ by over half.", "We haven't compared a gradient at Os with measurement, so the known error doesn't cover it.", "In our tests on five metals of lanthanides with 4f in the core, each relaxed in both codes, our DFT code's and VASP's gradients at atoms other than the lanthanide and Pt differed by up to a quarter, and small ones and their asymmetries by more.", "Any hyperfine field from the 4f moments of Er is left out.", "The remaining notes are on the crystal's structure and ground state.", "Er is calculated as trivalent, with its 4f electrons held in the core, so their moment and levels are left out. Its PAW file is pslibrary's, regenerated with an added f projector that was set by agreement with VASP.", "The ground state's values with spin–orbit coupling are our DFT code's without it, plus the changes that VASP finds in r²SCAN, since our DFT code can't add it with our PAW files that hold 4f electrons in the core."], "caution": "Some of these results are doubtful; see the notes after them.", "values": {"sites": {"Er": {"Vzz_1e21_V_per_m2": null}, "Os": {"Vzz_1e21_V_per_m2": 16.7, "asymmetry": 0.71, "Vzz_axis": "at 51° to its shortest bond (to B)", "isotope": "189Os", "quadrupole_coupling_size_MHz": 348, "highest_NQR_line_MHz": 188}, "B": {"Vzz_1e21_V_per_m2": 0.37, "asymmetry": 0.94, "isotope": "11B", "quadrupole_coupling_size_MHz": 0.359, "highest_NQR_line_MHz": 0.204}}}, "structure": {"cell": {"a": 5.833, "b": 5.271, "c": 6.33}, "sites": [["Er", "4c", 0.0094, 0.25, 0.1658], ["Os", "4c", 0.1771, 0.25, 0.6807], ["B", "8d", 0.1386, 0.5819, 0.4611]], "relaxed_in": "r²SCAN", "starting_structure": "a calculated one from the Materials Project"}, "ground_state": {"method": "r²SCAN", "program": "our DFT code", "energy_above_hull_meV_per_atom": 0, "magnetic_order_without_4f_moments": "none"}, "notes_on_the_results": {"notes": ["In 10²¹ V/m², Vzz comes out as +7.06 (asymmetry 0.15) at Er. That isn't given as a value, since the 4f electrons are frozen as a round shell, which leaves out their own gradient.", "By Löwdin's projections in our DFT code, Os's d orbitals hold 6.80 electrons, and dxy + dx²−y² − (dxz + dyz)/2 − dz² is −0.21, with z along the axis of Vzz. These counts move charge from anions to cations, so they compare only between sites with like neighbours, and to about 0.03 electron. A positive imbalance makes Vzz more positive, but uneven p orbitals, which aren't counted, often outweigh it.", "At B, a coarser mesh of k-points may change the gradient by up to a quarter, or by 0.04 × 10²¹ V/m² where it is small.", "Where the asymmetry is near 1, Vzz's sign and axis say little."]}, "run_times": {"this_property": ["Our DFT code, r²SCAN single point with electric field gradients (16 atoms, 1,008 k-points): 71 s on 4 vCPUs (Intel Xeon).", "Our DFT code, r²SCAN single point with electric field gradients on a coarser k-mesh as a check (16 atoms, 448 k-points): 56 s on 4 vCPUs (Intel Xeon).", "Our DFT code, r²SCAN single point (16 atoms, 448 k-points): 18 s on 16 vCPUs (AMD EPYC).", "Together these used 13 vCPU-minutes."]}}